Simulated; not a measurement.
{"film": "amorphous In–Ga–Zn oxide (In:Ga:Zn = 2:1:1)", "defect": "an oxygen vacancy", "method": "Plane-wave PAW DFT in VASP 6.6.1, with the potentials In_d, Ga_d_GW, Zn, O and H, at 450 eV, in a periodic amorphous cell of about 72 metal atoms, made self-consistent at the one k-point (¼, ¼, ¼). Each run begins with a rough one in PBEsol, which in a charged cell gives a BRMIX warning, as it starts from neutral atoms. Every run is a single point at a structure that r²SCAN relaxed in our DFT code, in a cell that a learned potential had quenched. A defect's structure is a minimum from a search about one site. It needn't be the lowest there, nor its charge the stable one. The cell has one defect for about 100 O, and a uniform background cancels any charge. Its O are matched to the perfect film's by the least movement, which also names any vacant site, and a distance from the defect is from the nearest of that site and its H. r²SCAN and LAK are meta-GGAs, and HSE06 is a screened hybrid. A shift is a core electron's binding energy, as XPS sees it, less its element's mean in the perfect cell. An initial-state shift has no hole, and is that of the depth of r²SCAN's 1s level, for the metals too. A shift with the hole comes from the cost in total energy of taking an electron from one atom's O 1s, In 3d, Ga 2p or Zn 2p shell and out of the cell, while the valence electrons relax, without spin, and the atoms and the other core electrons are held. That cost less the 1s level's depth is set against its mean over eight O, or two atoms of that metal, drawn at random from the perfect cell, and the difference is added to the initial-state shift. A defect's cell is aligned with the perfect one on the levels of the half of the atoms that lie furthest from the defect. The atoms described are any hydroxyl's O, the nearest metal to any H on metal and, where electrons are trapped, the nearby metal or pair of metals whose spheres gain most s electrons in r²SCAN. Beside an H, those must also match the metals that hold the electrons in our DFT code. If that leaves no O or no metal, the most changed one is added, which is that within 4 Å whose 1s level the defect moves most, up or down. In, Ga and Zn count as bonded to O within 2.65, 2.35 and 2.5 Å, and to H within 2.45, 2.2 and 2.25, and H to O within 1.3.", "film's_making": "The film is modelled by 8 cubic, periodic and stoichiometric cells of 171 atoms, with no surface and no hydrogen of their own. A learned potential cooled each from a melt, at 10 K/ps from 1,900 to 700 K, at no pressure. r²SCAN relaxed the cells to zero pressure, though a cube keeps a shear stress of about 1 GPa, and aged them: it put a vacancy (neutral, and +2) or a proton at each O, or a hydride beside each metal atom, relaxed, undid that and relaxed again, and kept any form that was over 0.04 eV lower with no O–O or metal–metal bond. A wider search can still find lower ones. A sputtered or ALD film isn't made so, and its structure may differ.", "known_errors": "An initial-state shift can have the wrong sign beside a defect: in our first 450 or so defects, r²SCAN's hole added 0.4 to 1.0 eV at a hydroxyl, and took 0.3 to 1.0 eV from a metal with trapped electrons, 0.2 ± 0.1 from a hydride's metal and 0.1 ± 0.2 from an O beside a vacancy. Beside a charged defect that was alone, with no free carriers, the shifts would be roughly 0.2 eV higher for each positive charge and lower for each negative one, which can be 100% of them, and that isn't added. The few drawn atoms leave the zero of the shifts with a hole unsure by about 0.04 eV, or 8% of a shift of 0.5 eV. In five defects' cells, a cutoff of 600 eV or four k-points moved r²SCAN's shifts by at most 0.01 eV, or 2% of their mean size. Between gases, such shifts were within about 5% of those of PySCF with all electrons, though each metal had only two or three gases. No larger cell was tried, and no second code has repeated a film.", "lab_check": "Against hydroxyls' measured O 1s shifts in eight crystalline hydroxides and oxyhydroxides, r²SCAN's were 14% (0.16 eV) off on average, mostly too small, which passes our bar of 25%. LAK's and HSE06's were 12% off. In amorphous InGaZnO₄, ZnGa₂O₄ and ZnAl₂O₄, seven separations of O 1s from a metal's line, less the same in that metal's own oxide, were 92% (0.23 eV) off in r²SCAN, which misses that bar, though the sources themselves scatter by 0.1 to 0.3 eV. The shifts of metal–metal bonds in GaSe and InSe had the right sign and were 33% too small, but are too few for a test. No shift at a vacancy or a hydride was checked.", "series": "XPS shifts: oxygen vacancies in amorphous In–Ga–Zn oxide (In:Ga:Zn = 2:1:1)", "cell": {"name": "cell 3, site 115", "atoms_with_no_defect": "In36 Ga18 Zn18 O99", "side_Å": 13.0, "film's_density_g/cm³": 6.1}, "charge": "+2", "metals_about_the_vacant_site_in_the_perfect_film": "In3Zn", "atoms_within_4_Å_of_the_defect_or_described_below,_by_their_numbers_in_this_cell,_xyz_in_Å": "the vacant site: 0.00 0.00 0.00; In 3: 0.71 -1.11 -1.95; O 164: -1.06 2.21 0.13; Zn 58: -2.22 0.79 0.68; In 13: -0.53 -2.23 1.26; In 29: 0.86 2.27 0.99; O 111: 0.18 -2.68 -0.59; O 153: -1.96 -0.76 1.80; O 156: -0.41 0.38 -2.74; O 103: 2.53 -0.92 -1.02; O 92: 2.54 1.08 1.50; O 89: 1.03 -1.76 2.41; O 131: 0.21 1.40 2.93; O 154: 1.27 2.91 -1.13; In 20: -0.33 2.40 -2.34; O 87: -3.32 0.43 -0.87; Zn 54: -1.26 0.09 3.38; Zn 65: 2.01 0.17 3.21; In 0: 3.79 -0.09 0.37; O 150: -0.80 -2.37 -3.05", "atoms": [{"line": "O 1s of atom 111", "is": "the most changed O within 4 Å", "neighbours_(and_how_many_O_each_metal_has)": "Ga at 2.03 Å (5 O), In at 2.03 Å (4 O), In at 2.14 Å (5 O), In at 2.39 Å (7 O)", "from_the_defect_Å": 2.75, "in_the_perfect_film": "Ga at 1.91 Å (5 O), In at 2.05 Å (5 O), In at 2.25 Å (6 O), In at 2.36 Å (6 O)", "moved_from_there_Å": 0.16, "initial-state_shift_in_r²SCAN_eV": 0.4, "of_which_the_change_from_the_perfect_film_eV": 0.6, "shift_with_the_hole_eV": {"r²SCAN": 0.4, "LAK": 0.39, "HSE06": 0.43}}, {"line": "In 3d of atom 13", "is": "the most changed metal within 4 Å", "neighbours": "O at 2.00, 2.03, 2.09 and 2.12 Å; nearest metal In at 3.16 Å", "from_the_defect_Å": 2.61, "in_the_perfect_film": "O at 2.05, 2.06, 2.16, 2.17 and 2.26 Å; nearest metal Zn at 2.97 Å", "moved_from_there_Å": 0.47, "initial-state_shift_in_r²SCAN_eV": 0.71, "of_which_the_change_from_the_perfect_film_eV": 0.44, "shift_with_the_hole_eV": {"r²SCAN": 0.75, "LAK": 0.69, "HSE06": 0.81}}], "other_atoms_within_4_Å": {"columns": "the atom (and its neighbours), its distance from the defect in Å, its initial-state shift in r²SCAN, and the change in that from the perfect film, in eV", "rows": ["In 3 (5 O, was 6 O) 2.36 0.06 0.41", "O 164 (In3Zn, was In2Zn) 2.45 0.25 0.27", "Zn 58 (4 O) 2.45 0.42 0.20", "In 29 (5 O, was 6 O) 2.62 0.06 0.16", "O 153 (In2Zn2) 2.77 1.04 0.37", "O 156 (In3) 2.80 -0.15 0.39", "O 103 (In3) 2.88 -0.38 0.20", "O 92 (In3Zn) 3.14 -0.03 0.06", "O 89 (InZn3) 3.16 0.38 -0.12", "O 131 (InGaZn2) 3.26 0.45 0.10", "O 154 (In3Zn) 3.36 -0.18 -0.15", "In 20 (5 O, was 4 O) 3.37 0.07 0.15", "O 87 (InGaZn, was In2GaZn) 3.46 0.30 -0.43", "Zn 54 (4 O) 3.61 0.19 0.03", "Zn 65 (6 O, was 4 O) 3.79 -0.08 -0.24", "In 0 (5 O) 3.81 0.04 -0.03", "O 150 (In4) 3.94 -0.06 0.13"]}, "initial-state_shifts_in_r²SCAN_of_the_cell's_98_O": {"mean_change_from_the_perfect_film_of_the_11_within_4_Å_eV": 0.13, "greatest_eV": {"here": 1.04, "at_the_same_sites_in_the_perfect_film": 0.96}, "number_over_+0.8_eV": {"here": 3, "at_the_same_sites_in_the_perfect_film": 1}}, "rough_addition_to_the_shifts_beside_the_defect_if_it_were_alone,_with_no_background_or_free_carriers,_as_a_point_charge_in_the_film's_calculated_static_permittivity_eV": 0.37, "mean_seconds_for_one_hole_on_16_vCPUs,_with_the_last_two_starting_from_r²SCAN's_orbitals": {"the start in PBEsol": 248, "r²SCAN": 418, "LAK": 544, "HSE06": 2908}, "run_times": ["r²SCAN ground state, with core levels and field gradients, in VASP, 2 runs (170 to 171 atoms): 623 to 676 s each on 16 vCPUs (AMD EPYC, Intel Xeon).", "single points with a core hole in r²SCAN, then LAK, then HSE06, in VASP, 2 runs (170 atoms): 3,760 to 4,481 s each on 16 vCPUs (AMD EPYC).", "LAK ground state, with core levels and field gradients, in VASP (170 atoms): 888 s on 16 vCPUs (AMD EPYC).", "HSE06 ground state, with core levels and field gradients, in VASP (170 atoms): 3,294 s on 16 vCPUs (Intel Xeon)."]}